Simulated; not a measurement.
{"formula": "SrZrO3", "space_group": "Pnma", "property": "relaxed structure and formation energy", "method": {"name": "r²SCAN", "program": "dft", "known_error": "On oxides and halides in our tests, it missed measured formation enthalpies by 0.07 eV per atom and volumes by 1% on average. Its competing phases and elements may have used one too. Put on one zero, their energies agreed within 0.13 meV per atom in nine of ten, but about one magnetic run in fifty ended in another state."}, "notes": ["A learned potential took the relaxation's first steps, and DFT finished it. No distortion of lower symmetry was looked for, except any that an order of spins or orbitals brings, so the crystal may be unstable against one.", "The hull is built from a list of measured and predicted phases of these elements, in the same method. Most of those were relaxed by a learned potential and then loosely by DFT, which in a few left the potential's cell as it was.", "In our tests the cohesive energies of 22 transition metals missed by 0.4 eV per atom on average, and a compound carries its elements' errors in proportion.", "A label such as O1 counts that element's sites, in the structure's order.", "The formation energy is relative to fcc Sr (ferromagnetic in r²SCAN, unlike the real metal; the moments lower that metal by about 8 meV per Sr atom), ω-Zr (lower in r²SCAN than its usual form) and O₂ molecules.", "The gap in r²SCAN is typically 20 to 30% too narrow, by our tests."], "structure": {"cell": {"a": 5.839, "b": 8.209, "c": 5.794}, "sites": [["Sr", "4c", 0.0303, 0.25, 0.4933], ["Zr", "4a", 0, 0, 0], ["O", "4c", 0.4814, 0.25, 0.5744], ["O", "8d", 0.2147, 0.5393, 0.7145]], "relaxed_in": "r²SCAN", "before_relaxation": {"source": "a measured one from the Crystallography Open Database", "space_group": "Pnma", "cell": {"a": 5.811, "b": 8.196, "c": 5.791}, "sites": [["Sr", "4c", 0.0242, 0.25, 0.496], ["Zr", "4a", 0, 0, 0], ["O", "4c", 0.488, 0.25, 0.589], ["O", "8d", 0.208, 0.525, 0.7197]]}}, "values": {"formation_energy_eV_per_atom": -3.592, "energy_above_hull_meV_per_atom": 0, "cohesive_energy_eV_per_atom": 6.79, "band_gap_eV": 4.29, "gap_is_direct": false, "least_direct_gap_eV": 4.31, "density_g_per_cm3": 5.42, "volume_Å3_per_atom": 13.89, "magnetic_order": "none", "dimensions_of_bonding": 3, "is_polar": false, "nearest_neighbours_Å": {"Zr–O": 2.1, "Sr–O": 2.52}, "neighbours": {"Sr": "10 O at 2.52 to 3.30 Å [2 more O at 3.45 Å]", "Zr": "6 O at 2.10 Å [ZrO₆ octahedron]", "O1": "2 Zr at 2.10 Å (156° apart) and 4 Sr (2 at 2.52 to 2.68 and 2 at 3.24 to 3.30 Å)", "O2": "2 Zr at 2.10 Å (156° apart) and 3 Sr (1 at 2.55, 1 at 2.80 and 1 at 2.91 Å)"}, "shortest_distances_of_other_pairs_Å": {"Sr–Zr": 3.43}, "lowest_mixture_of_other_formulas": [{"formula": "Sr4Zr3O10", "space_group": "Pbca", "share_of_atoms": 0.773, "formation_energy_eV_per_atom": -3.515, "structure_is_from": "the Materials Project"}, {"formula": "Sr2Zr7O16", "space_group": "R-3", "share_of_atoms": 0.227, "formation_energy_eV_per_atom": -3.688, "structure_is_from": "the Materials Project"}], "energy_above_that_mixture_meV_per_atom": -38}, "measured": ["Measured at an unlisted temperature: a = 5.811 Å, b = 8.196 Å and c = 5.791 Å (Cavalcante et al., Solid State Sciences 9, 1020, 2007; COD 1528398). The relaxed volume is 0.7% larger. In the measured cell, the relaxed fractional coordinates put every atom within 0.13 Å of its measured place.", "The measured enthalpy of formation is −3.664 eV per atom, at 298 K, from the voltages of solid-state cells, taken here to be of the form with space group Pnma (Jacob and Waseda, Metallurgical and Materials Transactions B, 1995).", "The measured bulk modulus is 157 GPa (quoted by Verma, arXiv:2303.14630, 2023).", "The measured linear thermal expansion is 8.77 × 10⁻⁶/K, at room temperature (quoted by Schick et al., arXiv:1701.03966, 2017).", "The measured static permittivity is 32, an average over directions, at room temperature, by capacitance measurements, on a heavily twinned crystal (Coh et al., arXiv:1005.2767, 2010).", "The measured quadrupole coupling of its Sr atoms is 31.2 MHz, for ⁸⁷Sr, by nuclear magnetic resonance (Faucher, thesis, 2016).", "The measured asymmetry of the field gradient of its Sr atoms is 0.62, by nuclear magnetic resonance (Faucher, thesis, 2016).", "A measured enthalpy of formation is usually for about 298 K, and from the elements in their standard states. It includes zero-point motion and the heat that the compound and its elements take up from 0 K, which a calculated formation energy leaves out.", "A measured gap includes the effects of vibrations and of spin–orbit coupling, which usually narrow it, and an optical one is lower again by the exciton's binding. Where the gap is indirect, a value that isn't said to be direct or indirect may be the lowest direct gap.", "Measured: density 5.48 g/cm³.", "Measured: formation enthalpy -1767.3 kJ/mol (298 K).", "Measured: formation enthalpy -3.6634 eV/atom (298 K).", "Measured: formation enthalpy -1768 kJ/mol (orthorhombic perovskite, powder, 298.15 K, emf third-law analysis combined with binary oxide data).", "Measured: volume 13.79 Å³/atom (diffraction)."], "notes_on_the_results": {"notes": ["Through its 10 O, Sr shares faces with 2 Sr and 4 Zr, edges with 4 Sr and 4 Zr, and corners with 8 Sr. Through its 6 O, Zr shares faces with 4 Sr, edges with 4 Sr, and corners with 6 Zr (Zr–O–Zr 156°).", "Another structure of this formula, one from the Materials Project in space group Cmcm, lies 7 meV per atom above the crystal.", "The relaxed crystal is itself among the listed phases, one from the Materials Project, and the Materials Project or the COD lists a sample in its space group.", "No moments survive from a start with parallel spins.", "The band gap is indirect, from a point near k = (0, 0.08, 0.12) to Γ. At their nearest, the two edges' k-points lie 0.15 Å⁻¹ apart. The least direct gap lies at Γ. Here k is in the reciprocal axes of the conventional cell."]}, "run_times": {"relaxation_and_ground_state": ["r²SCAN single point, 2 runs (20 atoms): 14 s (150 k-points) and 18 s (36 k-points, spin-polarised) on 4 vCPUs.", "r²SCAN relaxation (20 atoms, 36 k-points, 4 steps): 3 s on one H100 GPU.", "r²SCAN single point with band energies, 3 runs (20 atoms, 36 k-points): from 15 s (bands at 7 k-points) to 18 s (bands at 33 k-points) on 4 vCPUs, summing to 49 s.", "Together these used 5.4 vCPU-minutes and 3 s of an H100."]}}